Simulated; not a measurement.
{"formula": "CaSnSiO5", "space_group": "C2/c", "property": "the elastic constants, and the bulk, shear and Young's moduli, in HSE06+D3", "method": {"name": "small strains in HSE06, starting from the crystal as relaxed in HSE06+D3", "program": "dft", "run_in": "HSE06+D3", "in_general": "The crystal is relaxed in HSE06, with D3 dispersion if its ground state is in HSE06+D3 or has layers, chains or molecules, and strained slightly along each independent direction, in its magnetic order. Each cell's atoms are relaxed on a coarse k-mesh, and r²SCAN's change of stress on a fine one corrects for that, except in magnetic, correlated or nearly gapless insulators. The moduli are Hill's means at 0 K. The DFT code relaxes the crystal and each strained cell's atoms, and gives the stresses. Our own scripts combine them and fit the constants."}, "values": {"bulk_modulus_in_HSE06+D3_in_GPa": null, "shear_modulus_in_HSE06+D3_in_GPa": null, "Young's_modulus_in_HSE06+D3_in_GPa": null}, "structure": {"cell": {"a": 6.631, "b": 8.845, "c": 7.112, "beta": 113.33}, "sites": [["Ca", "4e", 0, 0.3378, 0.25], ["Sn", "4a", 0, 0, 0], ["Si", "4e", 0, 0.6814, 0.25], ["O", "4e", 0, 0.0881, 0.25], ["O", "8f", 0.1108, 0.2125, 0.6286], ["O", "8f", 0.1744, 0.4332, 0.9143]], "relaxed_in": "HSE06+D3", "starting_structure": "a measured one from the Crystallography Open Database"}, "notes_on_the_results": {"notes": ["There are no elastic constants in HSE06+D3. The strained cells are first relaxed in r²SCAN+rVV10, from HSE06+D3's structure. There a strain of about 1% moves atoms by up to 0.21 Å, too far for the stresses to be taken as linear in it. So in that functional, and at that lattice, the crystal is very soft along that motion, or unstable. Atoms of the site Ca move furthest, one of them roughly along c, under the strain ε₅ = −1.5%, ε₆ = +1.5% (x along a and y in the plane of a and b)."]}, "run_times": {"this_calculation": ["r²SCAN+rVV10 relaxation in a fixed cell for the elastic constants, 9 runs (16 atoms, 96 k-points): from 8 s (5 steps) to 65 s (7 steps) on 16 vCPUs, summing to 3.6 min."]}}